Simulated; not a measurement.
{"formula": "Cu3TaS4", "space_group": "P-43m", "property": "point defect", "of": {"defect": "Mg on Cu's site"}, "method": {"name": "r²SCAN supercell at one k-point, searched from several starting structures in PBEsol, corrected for its size, and set against HSE06's band edges", "program": "VASP 6.6.1, with our DFT code for the band edges and the permittivity, our DFT code for the search for higher spins, and pydefect 0.10.1 for the correction"}, "notes": ["Charges from +1 to −1 were calculated, in a supercell of 48 atoms whose images lie 9.5 Å apart. There, at one mean-value k-point, away from Γ, VASP relaxed eight defect structures with PBEsol, and then, with r²SCAN, the best at each charge that the defect held. A relaxation stops, often at its first step in the second functional, once it is predicted to gain under 4 meV more in the first or 8 meV in the second, and that gain is counted. One that runs out of steps may have up to 50 meV left. The size correction (after Kumagai and Oba) uses a static permittivity of 6.1.", "The remaining notes are on the crystal's structure and ground state.", "r²SCAN puts Cu's and Ag's filled d levels too high, so such a compound's gap is typically 0.6 to 1.1 eV too narrow, and can close."], "caution": "Some of these results are doubtful; see the notes after them.", "values": {"host_band_gap_eV": 2.92, "stable_charges": null, "transition_levels": [{"charges": "+1/0", "above_valence_band_eV": null, "below_conduction_band_eV": null}, {"charges": "0/-1", "above_valence_band_eV": null, "below_conduction_band_eV": null}], "formation_energy_with_fermi_level_at_valence_band_top_eV": {"+1": 0.22, "0": null, "-1": 5.19}, "formation_energy_with_fermi_level_in_mid_gap_eV": null, "growth_for_these_energies": {"favours_the_defect": "most", "chemical_potentials_from_elements_at_0_K_eV": {"Mg": -2.38, "Cu": 0.0}, "in_equilibrium_with": ["elemental Cu", "solid MgS from the Materials Project", "solid Cu₂Ta₃S₆ from the Materials Project"]}, "unpaired_electrons": {"+1": 0, "0": 1, "-1": 2}}, "structure": {"cell": {"a": 5.493}, "sites": [["Cu", "3c", 0, 0.5, 0.5], ["Ta", "1b", 0.5, 0.5, 0.5], ["S", "4e", 0.2576, 0.2576, 0.2576]], "relaxed_in": "r²SCAN", "starting_structure": "a calculated one from the Materials Project"}, "ground_state": {"method": "r²SCAN", "program": "our DFT code", "energy_above_hull_meV_per_atom": 0, "magnetic_order": "none"}, "notes_on_the_results": {"notes": ["Aligned by the mean electrostatic potential, HSE06's valence-band top lies 0.64 eV below r²SCAN's, and its conduction-band bottom 0.18 eV above r²SCAN's, whose gap is 2.10 eV with the supercell's settings. These values leave out spin–orbit coupling, which narrows the ground state's gap by 0.05 eV. Unless it is said below, a deep level stays put while those edges move, so its depth changes by that edge's shift.", "The charges' crossing (+1/−1) lies 2.48 eV above the valence-band top.", "At a charge of +1, it has 4 S at 2.46 Å and 2 Ta at 2.93 Å, where Cu had 4 S at 2.36 Å and 2 Ta at 2.75 Å. At a charge of −1, with two unpaired electrons and 66% of the atoms' spin on two Ta, it has 4 S at 2.46 Å and 2 Ta at 2.89 Å, where Cu had 4 S at 2.36 Å and 2 Ta at 2.75 Å. At a charge of 0 the defect has the localised electron. 52% of its orbital is on one Ta. The Ta's 4 bonds to S, of 2.29 to 2.32 Å, lengthen by between 0.03 and 0.06 Å.", "Where a closed shell's last filled and first empty orbitals lay close in energy and were at least partly localised, our DFT code relaxed it in r²SCAN both without spin and as a triplet. For the charge of −1, where they lay 0.14 eV apart, the triplet was then relaxed in VASP too, and there it lies 0.42 eV lower than the closed shell once the spread carriers have moved with the band edges (0.07 eV lower before), and so takes its place. No state with opposed spins and no net moment was sought.", "The following capture's numbers are only for information, and aren't settled, since the energy of one of its two charges isn't. At a charge of 0 the defect can capture a hole from the valence-band top, which frees 2.06 eV. The atoms then move, by 1.1 amu^½ Å in mass-weighted distance, and give 0.12 eV to phonons, so the emission peaks at 1.94 eV. Of that relaxation, 0.03 eV is the correction for the cell's size, mostly for the ions' polarisation beyond it. The motion and its forces are only those within the cell. By the forces that set off that motion, the phonons' mean energy is 43 meV, and so the Huang–Rhys factor is 2.8. That makes the band 0.17 eV wide at half its height in the cold, and 0.21 eV at 300 K. The two states' parabolas cross 7.6 eV up, which is the classical barrier to capture without light. Any error in HSE06's gap passes into these energies.", "At a charge of −1 the extra electrons spread widely from each of the search's usual starting structures that settled in PBEsol, whose conduction band lies too low. So three distorted starting structures were relaxed again at a k-point where that band lies 0.25 eV higher. None gave a settled structure with those electrons localised in the gap. The triplet at that charge comes from a separate test. A DX centre isn't ruled out.", "At a charge of 0 the electron is loosely trapped. In our tests such ones came out up to 1.1 eV deeper than in HSE06, so that charge's energy and levels aren't settled. That charge may be the lowest in mid-gap, so the energy there isn't settled.", "These numbers aren't settled, and are only for information. The charges that came out stable are +1, 0 and −1. With the Fermi level at the valence-band top, the formation energy came out at 2.28 eV at a charge of 0. A localised carrier's energy is from an orbital of the distorted cell without it, and moves with its band edge from r²SCAN to HSE06. Counted from the valence-band top, the runs put the level (+1/0) at 2.06 eV and the level (0/−1) at 2.91 eV. In mid-gap the formation energy came out at 1.68 eV.", "Each charge's spin was chosen at a k-point that splits degenerate levels, and in PBEsol unless another came close there or a triplet was run as above, so a higher one may be the true one. Only the nearest neighbours are listed, so longer bonds may be left out. HSE06 often makes so wide a gap too narrow, by a few tenths of an eV or, in the widest, by over 2 eV, so levels may lie further from one edge or both than is given, and one just inside the true gap may be missed. The edges' error also passes into the formation energies of charged states, and of those with a shallow or localised carrier."], "on_the_method": {"known_error": "Twenty donors' levels were 0.15 eV from measured ones on average, but the seven deeper than 0.1 eV were 0.4 off and the worst 1.4; formation energies were 0.5 eV off for Schottky and Frenkel pairs, nearly all in halides, and a like calculation of neutral oxygen vacancies was 0.8 eV off."}}, "run_times": {"this_property": ["Our DFT code, r²SCAN single point (8 atoms, 54 k-points): 5 s on 4 vCPUs (AMD EPYC 9R45).", "Our DFT code, HSE06 single point with band energies (8 atoms, 54 k-points, bands at 4 k-points): 18 s on 16 vCPUs (AMD EPYC).", "Our DFT code, r²SCAN single point with band energies (8 atoms, 108 k-points, bands at 4 k-points): 3 s on 4 vCPUs (AMD EPYC).", "Our DFT code, r²SCAN DFPT Γ-point phonons, permittivity and Born charges with their ground state (8 atoms, 5×5×5 k-mesh, further k-points of its own for the field's response): 19 s on 16 vCPUs (AMD EPYC).", "pydefect, finite-size charge corrections, 16 runs: 2 to 3 s each on 4 vCPUs, summing to 34 s.", "Our DFT code, r²SCAN relaxation of a supercell's atoms, to compare its spins, 2 runs (48 atoms, 1 k-point): 26 s (1 step) and 5.1 min (spin-polarised, 3 steps) on 4 vCPUs.", "Its runs, timed or not, include those on the perfect crystal, and any on an element, but not those behind its hull of competing phases."]}}